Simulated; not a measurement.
{"formula": "Sr3Pd6In2", "space_group": "Im-3m", "property": "optical response and colour of a metal", "method": {"name": "r²SCAN", "program": "dft", "known_error": "In our tests on 21 metals, its reflectance near 633 nm missed the measured one by 4 percentage points in the median, but by 19 to 28 in copper, TiN and AuAl₂, and in an earlier test by 38 in VN."}, "notes": ["The spectrum is that of independent particles, without local fields or spin–orbit coupling. The free electrons' damping isn't calculated, but taken as 0.1 eV. The transitions between bands are smeared by 0.1 eV, and their lifetimes, which would smooth peaks and dips, are left out.", "A reflectance is a flat surface's at normal incidence, and the colour is that of its mirror reflection in daylight. They and ε are means over polarisations. The film is free-standing and has that mean ε, and the sunlight is AM1.5G. The sphere is far smaller than the wavelength, and a value for a range is a mean over photon energy. The dip is the lowest clear local minimum from 390 to 750 nm, and its place is only rough.", "The lowest plasmon is taken as the first energy at which ε₁ rises through zero with an ε₂ under 2, or under 5 if that zero is sharp. The strongest peak of energy loss can lie far higher. Over 8 eV ε₁ often grazes zero, so the plasmon can be many eV wide, and another zero could have counted. Its energy hasn't been tested against measurement."], "values": {"unscreened_plasma_energy_of_free_electrons_eV": 3.01, "lowest_plasmon_eV": 9.75, "interband_onset_eV": null, "reflectance_percent": {"450 nm": 43, "550 nm": 49, "633 nm": 58, "650 nm": 58}, "permittivity_at_633_nm": {"ε1": -5.9, "ε2": 13}, "dip_in_reflectance": {"wavelength_nm": 480, "reflectance_percent": 42}, "interband_ε2": {"0.5 eV": 86, "0.75 eV": 35, "1 eV": 24, "1.25 eV": 24, "1.5 eV": 18, "2 eV": 12, "3 eV": 9.4, "5 eV": 3.2}, "plasmonic_quality_−ε1/ε2_at_633_nm": 0.46, "colour_CIELAB": {"L*": 76, "a*": 5, "b*": 8, "C*": 10}, "sunlight_absorbed_by_an_opaque_piece_percent": 42, "daylight_through_a_10_nm_film_percent": 40, "absorption_of_a_small_sphere_in_water_um2_per_um3": {"400 to 700 nm": 25, "700 to 1350 nm": 6.9}, "mean_interband_ε2_from_800_to_2500_nm": 32}, "structure": {"cell": {"a": 9.968}, "sites": [["Sr", "12e", 0.3052, 0, 0], ["Pd", "24h", 0, 0.3281, 0.3281], ["In", "8c", 0.25, 0.25, 0.25]], "relaxed_in": "r²SCAN", "starting_structure": "a calculated one from the Alexandria database"}, "ground_state": {"method": "r²SCAN", "program": "dft", "energy_above_hull_meV_per_atom": 29, "magnetic_order": "none"}, "notes_on_the_results": {"notes": ["The mean ε₁ first rises through zero at 6.07 eV, but with an ε₂ of 2.4 that is too damped to count as a plasmon. With such a loss a zero counts only if its width is under a fifth of its energy, and this one's width is 2.07 eV. The lowest zero that is sharp, or has little loss, is the plasmon at 9.75 eV.", "The mean ε₂ of the transitions between bands is already over 1 at 0.3 eV, the lowest energy that is looked at, so no onset is given. A clear window, in which it stays under 1 just above the plasmon, is looked for only where the plasmon lies under 5 eV.", "Between 0.5 and 5 eV, a small sphere of it in water absorbs with its most prominent peak at 4.60 eV, where its cross-section for each volume is 104 μm² per μm³ and ε is −1.6 + 3.7i. The sphere's plasmon needs ε₁ near −3.5 and a small ε₂."]}, "run_times": {"this_property": ["r²SCAN single point with independent-particle optics (22 atoms, 5×5×5 k-mesh, 394 bands, k·p interpolation between the k-points): 3.5 min on 4 vCPUs (Intel Xeon)."]}}